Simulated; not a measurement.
{"formula": "Ca2Rh2Zn", "space_group": "Immm", "property": "optical response and colour of a metal", "method": {"name": "r²SCAN", "program": "dft", "known_error": "In our tests on 21 metals, its reflectance near 633 nm missed the measured one by 4 percentage points in the median, but by 19 to 28 in copper, TiN and AuAl₂, and in an earlier test by 38 in VN."}, "notes": ["The spectrum is that of independent particles, without local fields or spin–orbit coupling. The free electrons' damping isn't calculated, but taken as 0.1 eV. The transitions between bands are smeared by 0.1 eV, and their lifetimes, which would smooth peaks and dips, are left out.", "A reflectance is a flat surface's at normal incidence, and the colour is that of its mirror reflection in daylight. They and ε are means over polarisations. The film is free-standing and has that mean ε, and the sunlight is AM1.5G. The sphere is far smaller than the wavelength, and a value for a range is a mean over photon energy. The dip is the lowest clear local minimum from 390 to 750 nm, and its place is only rough.", "The lowest plasmon is taken as the first energy at which ε₁ rises through zero with an ε₂ under 2, or under 5 if that zero is sharp. The strongest peak of energy loss can lie far higher."], "structure": {"cell": {"a": 4.08, "b": 5.67, "c": 8.664}, "sites": [["Ca", "4i", 0, 0, 0.2968], ["Rh", "4g", 0, 0.2649, 0], ["Zn", "2b", 0, 0.5, 0.5]], "relaxed_in": "r²SCAN", "starting_structure": "a calculated one from the Open Quantum Materials Database"}, "values": {"unscreened_plasma_energy_of_free_electrons_eV": 4.11, "least_unscreened_plasma_energy_over_polarisations_eV": 2.98, "polarisation_of_plasmon_and_onset": "along b", "lowest_plasmon_eV": 7.07, "interband_onset_eV": null, "reflectance_percent": {"450 nm": 44, "550 nm": 49, "633 nm": 50, "650 nm": 50}, "permittivity_at_633_nm": {"ε1": -0.49, "ε2": 14}, "dip_in_reflectance": {"wavelength_nm": 440, "reflectance_percent": 44}, "interband_ε2": {"0.5 eV": 36, "0.75 eV": 27, "1 eV": 17, "1.25 eV": 23, "1.5 eV": 16, "2 eV": 13, "3 eV": 11, "5 eV": 3.7}, "plasmonic_quality_−ε1/ε2_at_633_nm": 0.04, "colour_CIELAB": {"L*": 75, "a*": 0, "b*": 4, "C*": 4}, "sunlight_absorbed_by_an_opaque_piece_percent": 46, "daylight_through_a_10_nm_film_percent": 34, "width_of_hyperbolic_range_eV": 0.0, "absorption_of_a_small_sphere_in_water_um2_per_um3": {"400 to 700 nm": 19, "700 to 1350 nm": 6.6}, "mean_interband_ε2_from_800_to_2500_nm": 23}, "ground_state": {"method": "r²SCAN", "program": "dft", "energy_above_hull_meV_per_atom": 0, "magnetic_order": "none"}, "notes_on_the_results": {"notes": ["The free electrons' plasma energy is 4.11 eV (4.2 along a, 4.9 along b and 3.0 along c). The plasmon is given for light polarised along b, where the crystal conducts best. That polarisation's ε₁ first rises through zero at 1.78 eV, but with an ε₂ of 11 that is too damped to count as a plasmon. The lowest zero that is sharp, or has little loss, is the plasmon at 7.07 eV. By axis, the lowest plasmons are: 6.73 eV (a zero at 1.05 eV is too damped) along a, 7.07 eV (a zero at 1.78 eV is too damped) along b and none under 8 eV (a zero at 0.78 eV is too damped) along c.", "Up to 8 eV, the mean ε₂ of the transitions between bands has a local peak of 24 at 1.3 eV. For light polarised along b, the ε₂ of the transitions between bands is already over 1 at 0.3 eV, the lowest energy that is looked at, so no onset is given. A clear window, in which it stays under 1 just above the plasmon, is looked for only where the plasmon lies under 5 eV.", "At 633 nm, by axis, ε is −10 + 15i along a, 1.9 + 13i along b and 6.7 + 14i along c. Depending on the polarisation, it reflects 65% along a, 44% along b and 42% along c, a contrast of 23 points.", "The absorption of a small sphere of it in water has no strong, clear peak between 0.5 and 5 eV, but rises to 124 μm² per μm³ by 5 eV. The sphere's plasmon needs ε₁ near −3.5 and a small ε₂.", "From 0.78 eV to 3.78 eV, ε₁ is negative for one polarisation and positive for another, and that is the widest of several such stretches. But to count as hyperbolic it has to be larger in size than ε₂ in both, and no such range is 0.05 eV wide. Within that stretch it comes nearest at 1.19 eV, where ε is 8.8 + 40i along a, −14 + 14i along b and 9.1 + 9.2i along c."]}, "run_times": {"this_property": ["r²SCAN single point with independent-particle optics (5 atoms, 576 k-points, 50 empty bands): 8.9 min on 4 vCPUs (AMD EPYC)."]}}